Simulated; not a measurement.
{"series": "Impurities in place of the oxide's cation in the middle of the oxide, in a stack of monoclinic ZrO₂(010) between TiN(001) electrodes, by the element", "what_changes": "the element", "about": "These values are gathered from the members' own records, and the series may have further members that aren't given here. A pair of members is compared in the methods that have both. The methods disagree on it if two put it in opposite orders, each by more than any stated margin, and it's otherwise too close to tell if one is within that margin. Signs are counted likewise. A percentage is null where the mean size is within the margin. Agreement between methods doesn't show that they're right.", "quantities": [{"quantity": "the formation energy at the electrode's Fermi level, with atoms from their elements, in eV", "methods_and_checks": ["Plane-wave PAW DFT, with waves that fade out about a cutoff of 510 eV and end at 561, a shifted 2×2×1 k-mesh and 0.2 eV of Gaussian smearing, extrapolated to none. The meta-GGA r²SCAN relaxed all the atoms, and so did the screened hybrid HSE06 for a defect that was put over 3.5 Å into the oxide. The other values, with the meta-GGA LAK's and the GGA PBEsol's, are single points on r²SCAN's structures. Each functional's last run had a search for lower electronic states, and a free spin unless a note says otherwise. A hybrid gives the oxide the widest gap of these, and is the least suited to the metal. Against 10 measured barriers for electrons, in stacks with stoichiometric interfaces, HSE06 was 1.34 eV off on average (42% of their size), mostly too low. That failed our check, as it did no better between like cases than predicting no change. Against 8 measured barriers for electrons, in stacks with oxidised interfaces, HSE06 was 0.80 eV off on average (25% of their size), mostly too low. That failed our check, as it did no better between like cases than predicting no change. A defect's shift of the barrier had the measured sign in 9 of 9 cases in HSE06, as a median over sites, though 7 of those medians were under 0.1 eV. No formation energy or size of a shift was checked. The cell is neutral, so any charge on the defect comes from the electrodes, whose Fermi level sets it. Every value is for this cell's 9.2 × 10¹³ defects per cm², with no correction to a lone defect. Inside the oxide that density favours smaller charges, lowers a positive defect's levels and raises a negative one's. No value has vibrations or temperature. The electrode has drawn O outwards, so that the oxide's outer layers are rebuilt and have O vacancies of their own. This stack's scavenging energies on an inner site of N are for the electrode's middle plane. The site lies 10.6 Å from the electrode's outer plane at interface 2, in the monoclinic ZrO₂, where Zr207 had seven O."], "members": [{"member": "Al", "note": "Its charge state is −1 in HSE06, LAK and r²SCAN. In r²SCAN the bonding also changed over 5 Å from the defect (Zr129–O140), which is particular to this model, and the bands' shifts include that dipole.", "HSE06": 1.59, "LAK": 1.34, "r²SCAN": 1.54}, {"member": "La", "note": "Its charge state is −1 in HSE06, LAK and r²SCAN. In r²SCAN the bonding also changed over 5 Å from the defect (O262–Zr278 and Zr250–O262), which is particular to this model, and the bands' shifts include that dipole.", "HSE06": 0.24, "LAK": 0.48, "r²SCAN": 0.33}], "agreement": {"margin": 0.05, "all methods": {"on_each_member's_sign": {"agree": 2, "disagree": 0}, "on_each_pair's_order": {"agree": 1, "disagree": 0}}, "LAK against HSE06": {"on_each_member's_sign": {"agree": 2, "disagree": 0}, "on_each_pair's_order": {"agree": 1, "disagree": 0}, "mean_difference": -0.005, "mean_absolute_difference_as_percent_of_the_mean_size": 26.8, "mean_absolute_difference_in_changes_between_members_as_percent_of_their_mean_size": 36.3}, "r²SCAN against HSE06": {"on_each_member's_sign": {"agree": 2, "disagree": 0}, "on_each_pair's_order": {"agree": 1, "disagree": 0}, "mean_difference": 0.02, "mean_absolute_difference_as_percent_of_the_mean_size": 7.7, "mean_absolute_difference_in_changes_between_members_as_percent_of_their_mean_size": 10.4}}}]}